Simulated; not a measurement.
{"property": "formation energy and charge levels of a defect in a 2D semiconductor or insulator", "host": "monolayer ZrSe₂ (1T)", "formula": "ZrSe2", "defect": "an adatom of P", "symbol": "P_ad", "series": ["Adatoms on monolayer ZrSe₂, with what is put in changing", "Monolayers with P as an adatom, with the host changing"], "method": "Plane-wave PAW DFT in our DFT code, on a free-standing monolayer that repeats only in its plane, with no symmetry and no vibrations. r²SCAN+rVV10 made 93 rough relaxations in a cell of 36 sites at one k-point, from different sites, remade bonds, random moves and net spins, and from the lowest neutral shapes among 120 relaxations in a learned potential. The search had no starts from the learned potential PET-MAD. In 3,051 other cases its starts gave a neutral form over 0.1 eV (4% of a typical gap) below the other first starts' in 1.0%, and such a form of another defect in 2.4%. That test covered only neutral states. r²SCAN+rVV10 relaxed the lowest few at each charge in the main cell of 108 sites at Γ, and HSE06, which has no dispersion here, relaxed the lowest few of those, and each charge's shape at the next. r²SCAN+rVV10 also tried HSE06's lowest. rev-vdW-DF2 relaxed only r²SCAN+rVV10's lowest, or failing that HSE06's. Each of these three functionals has its own lattice, which is held. Forces were brought under 0.025 eV/Å. The charges from −2 to +2 were tried. The screened hybrid is a single point on HSE06's structure. It is r²SCAN with a share of exact exchange that follows the sheet's calculated screening, from 7% at short range to 100% at long range. Spin–orbit coupling is only in the values that name it, which are single points with any moment along the normal. Each listed charge's lowest state in the main cell was tested by our DFT code's search for lower electronic states. A charged cell is corrected to a lone defect by our own form of the dielectric-slab correction (after Komsa and others, Phys. Rev. X 4, 031044), with r²SCAN+rVV10's static polarisabilities and the far atoms' potentials.", "lab_check_and_known_error": "This kind missed its lab check for levels, sites and ionisation energies, and passed it for the type of doping. The levels were measured by tunnelling in Mo and W dichalcogenides on substrates, while these sheets are free, and are themselves uncertain by 0.1 to 0.35 eV. With spin–orbit shifts added, HSE06's one-electron levels missed 21 measured depths by 0.30 eV on average (14% of the gap, against a mark of 10%), mostly by being shallower, and ordered 87% of clearly different pairs rightly. Its charge transition levels missed 12 by 0.29 eV (15%), the screened hybrid's by 0.27 (14%), and both ordered only 55% rightly. HSE06 had the measured type of doping in 24 of 26 cases, and the site, shape or spin in 10 of 14, some of them measured on thicker crystals, and two hosts' ionisation energies missed by 3% on average. Before doubtful measurements were set aside those were 25 of 29, 10 of 15 and, for three hosts, 6%. No formation energy was checked against a measurement. In r²SCAN+rVV10, and mostly in Mo and W dichalcogenides, a cell about twice as large moved formation energies and levels by 0.02 eV on average (under 1% of the mean energy or gap), though a shallow carrier's can move by 0.2. In that functional VASP repeated 49 formation energies to 0.02 eV on average (0.7% of their mean size), and 99 levels to under 0.01 eV (0.3% of the gap). In 59 cases from across this kind, a search with three times the starts found an HSE06 state that was over 0.1 eV lower (4% of a typical gap) at 10 of 195 charges, by up to 0.85 eV, though at none in a Mo or W dichalcogenide.", "definitions": "A defect counts as named while its guests stay near their sites and no other atom leaves its own by most of a bond. Other defects of the same atoms, such as swaps, weren't searched in full. Charge transition levels are thermodynamic, between the lowest shapes and spins found at each charge, and include the weakly screened energy of charging a sheet in vacuum. Of the band gaps, only the screened hybrid's and G₀W₀'s have that energy too, so a level just beyond another method's edge (a negative depth) can be inside a free sheet's gap. The screened hybrid's depths can be a few tenths of an eV too large, as its gap is mostly wider than G₀W₀'s and lacks spin–orbit coupling. A substrate or a dielectric would narrow the gap, and make donors and acceptors shallower. A carrier spreads over the cell if its mean weight on the outer half of the atoms is over 60% of that on all. A charge that is only such a carrier isn't counted, and a method that doesn't hold a charge has no value for its levels. A defect that is positive at mid-gap acts as a donor, and one that is negative as an acceptor, while a neutral one may still be a deep trap. There two charges are given where a level lies within 0.1 eV, and a neutral defect's spread carrier counts as given up. The screening length is 2π times the in-plane polarisability. One-electron levels are Kohn–Sham eigenvalues above that method's valence band, aligned by the far atoms with no charge correction. They're among the ten bands on either side of the last filled one, less those that spread over the cell. Without spin or spin–orbit coupling each holds two electrons. HSE06's solid reservoirs have r²SCAN+rVV10's cells, which are scaled to its own minimum unless they hold layers, chains or molecules. In a limit that is rich in one of the host's elements, the monolayer sets the other's, and no further compound is considered. A method in which the monolayer is unstable against its elements has no such limits. Heights count from the bent sheet, and nearest atoms are in Å from the defect's middle, with z along the normal. Moments are Hirshfeld's. A small v is a vacancy.", "notes": ["P_ad(0) is counted, in r²SCAN+rVV10 and the runs that start from it, with another shape. There: One P lies 1.11 Å beyond the sheet's outer plane of atoms, with 2 Se at 2.30 Å and 1 Zr at 2.56 Å.", "At the charge -2, r²SCAN+rVV10 didn't hold a further electron at the defect."], "host_values": {"lattice_constants_Å": {"HSE06": [3.792], "r²SCAN+rVV10": [3.793], "rev-vdW-DF2": [3.777]}, "bonds_in_HSE06_Å": {"Zr–Se": [2.69]}, "band_gap_eV": {"HSE06": 1.21, "screened hybrid": 1.82, "r²SCAN+rVV10": 0.84, "rev-vdW-DF2": 0.46, "r²SCAN+rVV10 with spin–orbit coupling": 0.69, "G₀W₀ from r²SCAN, on HSE06's structure": 1.74}, "valence_band_from_the_vacuum_eV": {"HSE06": -6.18, "screened hybrid": -6.5, "r²SCAN+rVV10": -5.99, "rev-vdW-DF2": -5.76, "r²SCAN+rVV10 with spin–orbit coupling": -5.83}, "static_screening_length_in_r²SCAN+rVV10_Å": 169.1, "carriers_trapped_by_the_perfect_sheet": {"about": "In the same cells and methods, the sheet with no defect was searched for a pair of holes or of electrons that traps itself, from joined atoms and broken bonds, and in HSE06 for a single carrier, from a few distortions. A positive depth means that they are lower trapped than in the band, and a negative one that the state is metastable. No barrier to trapping was calculated, and none of this was checked against a measurement.", "states": [{"carriers": "two holes", "structure_in_HSE06": "Of the host's atoms, these have drawn together: Se–Se from 3.79 to 2.39 Å. Of the host's atoms, these have drawn apart: Se–Zr from 2.69 to 3.69 Å (×2). The sheet bends by 0.3 Å across the cell.", "transition": "(+2/0)", "above_the_valence_band_eV": {"HSE06": -0.48, "screened hybrid": -0.25, "r²SCAN+rVV10": -0.73}}]}, "formation_energy_eV_per_formula_unit": {"HSE06": -4.71, "r²SCAN+rVV10": -4.49, "rev-vdW-DF2": -3.9}}, "formation_energy_when_neutral_eV": {"caution": "Some of these results are doubtful; see the notes after them.", "from black P": {"HSE06": 2.06, "r²SCAN+rVV10": 2.04, "rev-vdW-DF2": 1.65}, "notes_on_the_results": {"caution": ["The defect overlaps its images, so this value depends on the cell's size. In r²SCAN+rVV10 it moves by +0.15 eV from Γ to the zone's boundary. In r²SCAN+rVV10 and rev-vdW-DF2 a carrier spreads over the cell, unlike in HSE06. At the charge 0, r²SCAN+rVV10 has another shape or spin than HSE06, and rev-vdW-DF2 starts from that."]}}, "energy_released_as_the_free_neutral_atom_joins_the_sheet_eV": {"HSE06": 1.28, "r²SCAN+rVV10": 1.51, "rev-vdW-DF2": 2.0}, "charge_with_the_Fermi_level_at_mid_gap": {"HSE06": "+1", "screened hybrid": "+1", "r²SCAN+rVV10": "+1", "rev-vdW-DF2": "+1 or -1"}, "charges_stable_within_the_gap": {"HSE06": [1, -1], "screened hybrid": [2, 1, -1]}, "charge_transition_levels": [{"transition": "(+2/+1)", "from_the_vacuum_eV": {"HSE06": -6.35, "screened hybrid": -6.34, "r²SCAN+rVV10": -6.28, "rev-vdW-DF2": -6.22, "r²SCAN+rVV10 with spin–orbit coupling": -6.28}, "above_the_valence_band_eV": {"HSE06": -0.17, "screened hybrid": 0.16, "r²SCAN+rVV10": -0.29, "rev-vdW-DF2": -0.46, "r²SCAN+rVV10 with spin–orbit coupling": -0.45}, "below_the_conduction_band_eV": {"HSE06": 1.38, "screened hybrid": 1.67, "r²SCAN+rVV10": 1.14, "rev-vdW-DF2": 0.92, "r²SCAN+rVV10 with spin–orbit coupling": 1.14}}, {"transition": "(+1/0)", "caution": "Some of these results are doubtful; see the notes after them.", "from_the_vacuum_eV": {"HSE06": -5.19, "screened hybrid": -5.28, "r²SCAN+rVV10": -5.31, "rev-vdW-DF2": -5.46, "r²SCAN+rVV10 with spin–orbit coupling": -5.3}, "above_the_valence_band_eV": {"HSE06": 0.99, "screened hybrid": 1.22, "r²SCAN+rVV10": 0.68, "rev-vdW-DF2": 0.31, "r²SCAN+rVV10 with spin–orbit coupling": 0.53}, "below_the_conduction_band_eV": {"HSE06": 0.22, "screened hybrid": 0.61, "r²SCAN+rVV10": 0.16, "rev-vdW-DF2": 0.15, "r²SCAN+rVV10 with spin–orbit coupling": 0.16}, "notes_on_the_results": {"caution": ["In r²SCAN+rVV10, rev-vdW-DF2 and r²SCAN+rVV10 with spin–orbit coupling a carrier spreads over the cell, unlike in HSE06. At the charge 0, r²SCAN+rVV10 has another shape or spin than HSE06, and rev-vdW-DF2 starts from that. In HSE06 the charge 0 is never the lowest (negative U)."]}}, {"transition": "(0/-1)", "caution": "Some of these results are doubtful; see the notes after them.", "from_the_vacuum_eV": {"HSE06": -5.64, "screened hybrid": -5.63, "r²SCAN+rVV10": -5.58, "rev-vdW-DF2": -5.51, "r²SCAN+rVV10 with spin–orbit coupling": -5.57}, "above_the_valence_band_eV": {"HSE06": 0.54, "screened hybrid": 0.87, "r²SCAN+rVV10": 0.41, "rev-vdW-DF2": 0.25, "r²SCAN+rVV10 with spin–orbit coupling": 0.26}, "below_the_conduction_band_eV": {"HSE06": 0.67, "screened hybrid": 0.95, "r²SCAN+rVV10": 0.43, "rev-vdW-DF2": 0.21, "r²SCAN+rVV10 with spin–orbit coupling": 0.43}, "notes_on_the_results": {"caution": ["In r²SCAN+rVV10, rev-vdW-DF2 and r²SCAN+rVV10 with spin–orbit coupling a carrier spreads over the cell, unlike in HSE06. At the charge 0, r²SCAN+rVV10 has another shape or spin than HSE06, and rev-vdW-DF2 starts from that. In HSE06 the charge 0 is never the lowest (negative U)."]}}, {"transition": "(+1/-1)", "from_the_vacuum_eV": {"HSE06": -5.42, "screened hybrid": -5.45, "r²SCAN+rVV10": -5.44, "rev-vdW-DF2": -5.48, "r²SCAN+rVV10 with spin–orbit coupling": -5.44}, "above_the_valence_band_eV": {"HSE06": 0.76, "screened hybrid": 1.04, "r²SCAN+rVV10": 0.55, "rev-vdW-DF2": 0.28, "r²SCAN+rVV10 with spin–orbit coupling": 0.39}, "below_the_conduction_band_eV": {"HSE06": 0.44, "screened hybrid": 0.78, "r²SCAN+rVV10": 0.29, "rev-vdW-DF2": 0.18, "r²SCAN+rVV10 with spin–orbit coupling": 0.29}}], "agreement_of_the_methods": "HSE06, r²SCAN+rVV10 and rev-vdW-DF2 agree on the sign of the formation energy from the elements, and span 0.41 eV, or 20% of the largest. HSE06, screened hybrid, r²SCAN+rVV10 and rev-vdW-DF2 agree on its charge at mid-gap, though a level lies close to there. From the vacuum, the 4 functionals' (+2/+1) levels span 0.13 eV, or 11% of HSE06's gap. From the vacuum, the 4 functionals' (+1/0) levels span 0.27 eV, or 22% of HSE06's gap. From the vacuum, the 4 functionals' (0/-1) levels span 0.13 eV, or 11% of HSE06's gap. From the vacuum, the 4 functionals' (+1/-1) levels span 0.06 eV, or 5% of HSE06's gap.", "states": [{"charge": 2, "method": "HSE06", "net_spin_μB": 1, "structure": "One P lies 0.92 Å beyond the sheet's outer plane of atoms, in line with a site of Zr along the normal, with 3 Se at 2.39 Å and 1 Zr at 2.64 Å. The sheet bends by 0.1 Å across the cell.", "largest_moments_μB": ["Zr 0.21", "Se 0.11", "Se 0.11", "Se 0.10", "P 0.10"], "Bader_charges_e": ["P +0.26"], "one_electron_levels_in_the_gap_eV": {"HSE06": ["0.16: up, filled, 59% on Se, 30% on Zr, 10% on P", "0.88: down, empty, 50% on Se, 41% on Zr, 9% on P"], "r²SCAN+rVV10 with spin–orbit coupling": ["0.37: empty"]}, "charge_correction_eV": 1.7, "nearest_atoms": ["P 0.00 0.00 2.36", "Se 1.93 -1.11 1.53", "Se 0.00 2.23 1.52", "Se -1.93 -1.12 1.52", "Zr -0.01 0.00 -0.27"]}, {"charge": 1, "method": "HSE06", "net_spin_μB": 0, "structure": "One P lies 1.13 Å beyond the sheet's outer plane of atoms, with 2 Se at 2.30 Å and 1 Zr at 2.55 Å.", "Bader_charges_e": ["P +0.13"], "one_electron_levels_in_the_gap_eV": {"HSE06": [], "r²SCAN+rVV10 with spin–orbit coupling": []}, "charge_correction_eV": 0.43, "nearest_atoms": ["P 0.00 0.00 2.76", "Se 1.90 -0.82 1.76", "Se -1.90 -0.82 1.76", "Zr 0.00 0.63 0.28", "Se 0.00 2.98 1.62", "Se 0.00 -3.94 1.51"], "next_states_found": [{"higher_by_eV": {"HSE06": 0.18}, "net_spin_μB": 0, "structure": "One P lies 0.90 Å beyond the sheet's outer plane of atoms, in line with a site of Zr along the normal, with 3 Se at 2.46 (×2) and 2.47 Å and 1 Zr at 2.48 Å."}]}, {"charge": 0, "method": "HSE06", "net_spin_μB": 1, "structure": "One P lies 1.31 Å beyond the sheet's outer plane of atoms, with 1 Se at 2.23 Å and 1 Zr at 2.57 Å. The sheet bends by 0.2 Å across the cell.", "largest_moments_μB": ["P 0.62", "Se 0.09"], "Bader_charges_e": ["P -0.04"], "one_electron_levels_in_the_gap_eV": {"HSE06": ["0.15: up, filled, 44% on P, 40% on Se, 16% on Zr"], "r²SCAN+rVV10 with spin–orbit coupling": []}, "nearest_atoms": ["P 0.00 0.00 3.03", "Se -1.63 -0.93 1.82", "Zr 0.54 0.32 0.54", "Se 2.67 -0.86 1.77", "Se 0.58 2.77 1.77"], "next_states_found": [{"higher_by_eV": {"HSE06": 0.02}, "net_spin_μB": 1, "structure": "One P lies 1.12 Å beyond the sheet's outer plane of atoms, in a hollow, with 2 Se at 2.40 Å and 1 Zr at 2.51 Å."}, {"higher_by_eV": {"HSE06": 0.02}, "net_spin_μB": 1, "structure": "One P lies 1.12 Å beyond the sheet's outer plane of atoms, with 2 Se at 2.30 Å and 1 Zr at 2.55 Å."}]}, {"charge": -1, "method": "HSE06", "net_spin_μB": 0, "structure": "One P lies 0.70 Å beyond the sheet's outer plane of atoms, bridging two atoms, with 1 Se at 2.25 Å and 2 Zr at 2.58 Å. The sheet bends by 0.4 Å across the cell.", "Bader_charges_e": ["P -0.41"], "one_electron_levels_in_the_gap_eV": {"HSE06": [], "r²SCAN+rVV10 with spin–orbit coupling": []}, "charge_correction_eV": 0.4, "nearest_atoms": ["P 0.00 0.00 2.58", "Se 1.91 1.09 2.07", "Zr -0.50 1.72 0.73", "Zr 1.25 -1.31 0.73", "Se -2.81 0.66 1.91", "Se -0.82 -2.78 1.91", "Se -0.46 -0.28 -1.06", "Zr -2.49 -1.45 0.26"]}], "lowest_neutral_shapes_of_the_search": [{"method": "r²SCAN+rVV10, roughly, in the small cell", "above_the_lowest_eV": 0.0, "net_spin_μB": 1, "structure": "One P lies 1.28 Å beyond the sheet's outer plane of atoms, bridging two atoms, with 1 Se at 2.24 Å and 1 Zr at 2.57 Å."}, {"method": "r²SCAN+rVV10, roughly, in the small cell", "above_the_lowest_eV": 0.02, "net_spin_μB": 1, "structure": "One P lies 1.12 Å beyond the sheet's outer plane of atoms, in a hollow, with 2 Se at 2.42 Å and 1 Zr at 2.52 Å."}, {"method": "r²SCAN+rVV10, roughly, in the small cell", "above_the_lowest_eV": 0.19, "net_spin_μB": 1, "structure": "One P lies 0.59 Å beyond the sheet's outer plane of atoms, with 1 Se at 2.25 Å and 2 Zr at 2.63 and 2.73 Å."}, {"method": "r²SCAN+rVV10, roughly, in the small cell", "above_the_lowest_eV": 0.92, "net_spin_μB": 1, "structure": "One P lies 2.14 Å beyond the sheet's outer plane of atoms, leaning from its nearest atom, with 1 Se at 2.20 Å."}], "run_times": ["r²SCAN+rVV10 single point in our DFT code (36 atoms): 15 s on 4 vCPUs (AMD EPYC).", "r²SCAN+rVV10 rough relaxations of the search, up to eight in turn, in our DFT code, 16 runs (37 atoms): 90 to 1,931 s each on 4 vCPUs (AMD EPYC 9755).", "relaxations with a learned potential, and not DFT (37 atoms): 5 s on one shared H100.", "r²SCAN+rVV10 single point in our DFT code, 6 runs (108 to 109 atoms): 42 to 217 s each on 16 vCPUs (AMD EPYC, AMD EPYC 9755, Intel Xeon 6975P-C).", "r²SCAN+rVV10 relaxation in our DFT code, 11 runs (109 atoms): 253 to 929 s each on 16 vCPUs (AMD EPYC 9755, Intel Xeon 6975P-C).", "HSE06 single point in our DFT code (108 atoms): 16 s on one H200.", "HSE06 relaxation in our DFT code, 12 runs (109 atoms): 14 to 42 s each on one H100.", "HSE06 search for a lower electronic state in our DFT code, 5 runs (109 atoms): 38 to 59 s each on one H100.", "r²SCAN+rVV10 search for a lower electronic state in our DFT code, 5 runs (109 atoms): 414 to 916 s each on 16 vCPUs (AMD EPYC 9755).", "screened hybrid single point in our DFT code (108 atoms): 32 s on one H200.", "screened hybrid single point with a search for a lower electronic state in our DFT code, 4 runs (109 atoms): 57 to 122 s each on one H100.", "rev-vdW-DF2 single point in our DFT code (108 atoms): 57 s on 16 vCPUs (AMD EPYC).", "rev-vdW-DF2 relaxation with a search for a lower electronic state in our DFT code, 4 runs (109 atoms): 179 to 583 s each on 16 vCPUs (AMD EPYC 9755).", "r²SCAN+rVV10 spin–orbit single point in our DFT code (108 atoms): 15 s on one H200.", "r²SCAN+rVV10 spin–orbit single point with a search for a lower electronic state in our DFT code, 4 runs (109 atoms): 23 to 60 s each on one H100."]}